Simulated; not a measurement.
{"reaction": "[Ce(OH)₃(H₂O)₄]⁺ + e⁻ ⇌ [Ce(OH)₃(H₂O)₃] + H₂O", "what": "Reduction of Ce(IV) with only water's ligands, at a net charge of +1, to Ce(III), with no proton", "about": "An equilibrium in water at 25 °C and infinite dilution, of the sort that decides what wet etches, cleans and polishes dissolve and keep in solution. A complex here has one central atom, and is given in its lowest form found, with whatever number of bound waters that has. Ions and ligands are crossed to fill series, so many of these species would really precipitate, polymerise or react further, or form too slowly to be seen, and none of that is considered.", "series": ["Reduction of M(IV) with only water's ligands, at a net charge of +1, to M(III), with no proton", "Reduction of Ce(IV) with only water's ligands, at a net charge of q, to Ce(III), with no proton"], "method": {"solvent": "There are two models of the water, both inside a continuum. The fuller one gives each solute 12 explicit outer waters, beyond any that are bound to its centre. The other has no outer waters. The continuum has no hydrogen bonds, and hydrates small or highly charged ions too weakly, so without outer waters a reaction that neutralises charge is often too favourable by many powers of ten.", "structures": "The learned potential OrbMol-v2, with a cheap continuum and corrections from DFT, searched the number of bound waters, the donors, the protons' places, the shape and the conformation. The lowest forms were then relaxed in B3LYP-D4 by PySCF, in C-PCM water with SMD's radii, with def2-SVP on H to F, def2-TZVP on heavier atoms (less the main groups' f functions), and diffuse functions on N, chalcogens and halogens. They were ranked by their free energy in ωB97M-V, the main method, less 8 kJ/mol for each bound water, which is our estimate of its gain from outer waters. The lowest was given outer waters, as were any close second and any likely form with one or two more bound waters, which may last only among outer ones. The lowest of those was then taken, by that method and the potential's vibrations, or by DFT's own where those were in doubt. It's used in every method. The model with no outer waters uses the form from which that cluster was begun, which needn't be its own lowest. Except under its clusters, a species is described below as it is with no outer waters.", "outer_waters": "The learned potential searched about 250 arrangements of the outer waters on that form, and B3LYP-D4 relaxed the whole of the likeliest cluster in which the solute keeps its protons and ligands. Its vibrations are from one-sided differences of DFT's forces, less the potential's estimate of their anharmonic error. A solute X has the chemical potential of X(H₂O)₁₂, less that of (H₂O)₁₂ at a twelfth of the liquid's concentration. One minimum so stands for the liquid's many arrangements. Bound waters may come off as it relaxes, which leaves more than 12 outer ones, and those further ones are subtracted at water's own chemical potential. The solute's conformation isn't searched again among the waters, so it may keep an inner hydrogen bond that they would really open. A free ligand, or an ion with only water's ligands, usually has the mean of two or three independent searches. Any CCSD(T) value with outer waters is ωB97M-V's, plus what CCSD(T) changes in the reaction without them, in which each proton is for this counted as H₃O⁺ less H₂O. There is none if a species has another form among the waters.", "free_energies": "All methods share the terms for nuclear motion: a rigid rotor with B3LYP-D4's unscaled harmonic vibrations, from differences of its forces, with Grimme's free-rotor entropy for modes under about 100 cm⁻¹. Small imaginary wavenumbers, which waters' nearly free turns often give, count as real. The terms include the spin's multiplicity and the symmetry number, which for a complex and its clusters is that of its donors on the nearest ideal polyhedron, halved if it's chiral and its ligand isn't. A linear complex has the whole molecule's, if that is larger. Other forms, conformers and orbital degeneracy aren't counted. Solutes are at 1 mol/L, and water is the pure liquid.", "stand_ins": "So it searched again, with a closed-shell element standing in for the centre, for the outer waters of [Ce(OH)₃(H₂O)₄]⁺, and for the forms and outer waters of [Ce(OH)₃(H₂O)₃]. DFT relaxed both results with the real element, and the second was taken if it was clearly lower or a new form.", "further_searches": "The outer waters of [Ce(OH)₃(H₂O)₃] were searched three more times than usual, since its first result was in doubt, and it has the mean of the clusters that are given below.", "energies": "Final energies are single points by PySCF, in the def2-TZVPD basis with density fitting, in SMD's continuum of water at 25 °C, with SMD18's radii for Br and I and at least 2 Å for each metal. Elements past Kr have def2's scalar-relativistic core potentials, and there is no other relativity, no spin–orbit coupling and no counterpoise correction. The second continuum is C-PCM, with 1.2 times the van der Waals radii (1.32 Å for H, and at least 2.4 Å for metals) and no surface tensions. The values in a vacuum are on the same structures. There most ions with two or more negative charges don't bind their last electrons, which only the basis holds in. Ce has def2-TZVP, with no diffuse functions. Open shells are unrestricted. Several fillings of the centre's open shell were tried where its levels lie close. ", "water": "With outer waters, a water molecule's chemical potential is the step from (H₂O)₁₂ to (H₂O)₁₃, by the means of about 16 searches of each. Without them, it's that of one molecule in the continuum, at 55.34 mol/L.", "protons": "With outer waters, the proton's chemical potential is calculated, as the step from (H₂O)₁₂ to H⁺(H₂O)₁₂. Without them it isn't calculated: its hydration free energy is −1112.5 kJ/mol, which Tissandier and colleagues derived from measurements (as given by Kelly, Cramer and Truhlar, J. Phys. Chem. B 111, 408).", "electrons": "The electron is at the standard hydrogen electrode, with H₂ gas at 1 bar calculated in the same method.", "properties": "Charges, spins and Wiberg's bond orders are of ωB97M-V's orbitals in SMD, in intrinsic atomic orbitals that are built on the free atoms' Hartree–Fock orbitals. The frontier levels are that calculation's too, where the lowest empty one is often a diffuse state, and the dipole is about the centre of mass.", "tests": "Of 464 species that were searched again with twice the starts, 13 came out over 14 kJ/mol lower with outer waters, which is 2.5 powers of ten in a constant, and 13 as much higher. The largest fall was 25 kJ/mol. Of 925 searches of outer waters on ions that had several, 1 ended over 25 kJ/mol above their middle one, or the lower of two. Such a stray is left out, but wouldn't be noticed in a complex with a ligand, which nearly always has only one. In 189 reactions with no outer waters, ωB97M-V/def2-QZVPPD was 2.9 kJ/mol from the main method on average (4.2% of their free energies' mean size). In 189 reactions with no outer waters, ωB97M-V by Psi4 was 0.9 kJ/mol from the main method on average (1.3% of their free energies' mean size).", "runs": "The runs below include those on rival forms, whose warnings needn't apply to the forms that are used."}, "results": [{"model": "with 12 outer waters", "equation": "[Ce(OH)₃(H₂O)₄]⁺ + e⁻ ⇌ [Ce(OH)₃(H₂O)₃] + H₂O", "known_error": "Against 76 potentials that were measured, or follow from measured constants, ωB97M-V's values with 12 outer waters were 0.20 V off on average (34% of their mean size), with a mean error of +0.12. The other methods' average misses were: PBE0-D3(BJ) 0.19, r²SCAN-D4 0.31, CCSD(T) 0.08 (on 12). Between like-charged cases that differ only in the ion or the ligand, the 104 changes were off by 35% of their measured mean size, and 96% of the 83 of 0.2 V or more had the right sign. Within one oxidation state, the 46 changes were off by 14% of their measured mean size, and 100% of the 35 of 0.2 V or more had the right sign. The check of ωB97M-V, whose marks were 0.3 V, 50% and 85%, was passed. For the 4 with this case's charges, the mean error was +0.19. For the 3 with this ion, the mean error was +0.38. For the 47 with only water's ligands, the mean error was +0.14, with a standard deviation of 0.27.", "scatter": "Independent searches of one solute's outer waters scatter by about 6 kJ/mol, which here is a standard deviation of about 0.05 in the value.", "standard potential against the hydrogen electrode, in V": {"ωB97M-V": 0.63, "PBE0-D3(BJ)": 0.84, "r²SCAN-D4": -0.15}, "agreement": "The 3 methods differ in sign, and span 0.99, or 157% of ωB97M-V's value. They share the structures and the model of the water, whose errors aren't in that spread."}, {"model": "with no outer waters", "equation": "[Ce(OH)₃(H₂O)₄]⁺ + e⁻ ⇌ [Ce(OH)₃(H₂O)₃] + H₂O", "known_error": "Against 76 potentials that were measured, or follow from measured constants, ωB97M-V's values with no outer waters were 0.47 V off on average (83% of their mean size), with a mean error of +0.43. The other methods' average misses were: PBE0-D3(BJ) 0.36, r²SCAN-D4 0.27, LC-ωPBE-D3(BJ) 0.44, CCSD(T) 0.29 (on 12). Between like-charged cases that differ only in the ion or the ligand, the 104 changes were off by 29% of their measured mean size, and 99% of the 83 of 0.2 V or more had the right sign. Within one oxidation state, the 46 changes were off by 18% of their measured mean size, and 100% of the 35 of 0.2 V or more had the right sign. The check of ωB97M-V, whose marks were 0.3 V, 50% and 85%, was missed. For the 4 with this case's charges, the mean error was +0.48. For the 3 with this ion, the mean error was +0.79. For the 47 with only water's ligands, the mean error was +0.43, with a standard deviation of 0.37.", "standard potential against the hydrogen electrode, in V": {"ωB97M-V": 0.63, "PBE0-D3(BJ)": 0.48, "r²SCAN-D4": -0.43, "LC-ωPBE-D3(BJ)": 0.86}, "agreement": "The 4 methods differ in sign, and span 1.29, or 205% of ωB97M-V's value. They share the structures and the model of the water, whose errors aren't in that spread.", "in_another_continuum": {"ωB97M-V in C-PCM": 0.65}}], "free_energy's_parts_kJ_per_mol, with H₂ as the reductant": {"ωB97M-V energy in a vacuum": 990.9, "ωB97M-V SMD solvation": 126.7, "the protons' cited hydration": -1112.5, "B3LYP-D4 nuclear motion, with spin and symmetry": -66.0, "total with no outer waters": -60.9, "ωB97M-V change to the model with outer waters": -0.1, "total with 12 outer waters": -61.1}, "species": [{"species": "[Ce(OH)₃(H₂O)₄]⁺", "spin": "singlet", "coordination_number": 7, "shape": "pentagonal bipyramidal", "opposite_each_other": ["H₂O and H₂O", "OH and OH"], "bonds_to_the_centre": [{"donor": "OH", "B3LYP-D4_lengths_Å": [2.144, 2.148, 2.152], "ωB97M-V_bond_orders": [1.1, 1.09, 1.05]}, {"donor": "H₂O", "B3LYP-D4_lengths_Å": [2.562, 2.564, 2.597, 2.61], "ωB97M-V_bond_orders": [0.31, 0.31, 0.29, 0.29]}], "ωB97M-V_charges_e": {"Ce": 1.35, "H₂O, on average": 0.17, "OH, on average": -0.34}, "most_positive_proton": {"on": "O", "ωB97M-V_charge_e": 0.431, "B3LYP-D4_bond_length_Å": 0.971}, "ωB97M-V_levels_eV": {"highest filled": -10.694, "lowest empty": -0.701}, "ωB97M-V_dipole_D": 11.81, "ωB97M-V_SMD_solvation_energy_kJ_per_mol": -423.0, "B3LYP-D4_zero_point_energy_kJ_per_mol": 337.5, "symmetry_number": 2, "searched": {"relaxations by the learned potential": 264, "constitutions ranked by DFT": 18, "forms that DFT began to relax": 8}, "other_forms": [{"form": "[Ce(OH)₃(H₂O)₃]⁺", "spin": "singlet", "shape": "octahedral", "donors": {"OH": 3, "H₂O": 3}, "free_energy_above_it_with_no_outer_waters_kJ_per_mol": {"ωB97M-V": -1.3, "PBE0-D3(BJ)": -6.0, "r²SCAN-D4": 2.1, "LC-ωPBE-D3(BJ)": -6.0}}, {"form": "[CeO(OH)(H₂O)₄]⁺", "spin": "singlet", "shape": "octahedral", "donors": {"H₂O": 4, "OH": 1, "O": 1}, "free_energy_above_it_with_no_outer_waters_kJ_per_mol": {"ωB97M-V": -0.7, "PBE0-D3(BJ)": -5.8, "r²SCAN-D4": 15.8, "LC-ωPBE-D3(BJ)": -26.5}}], "B3LYP-D4_harmonic_wavenumbers_cm⁻¹": "45i 27i 56 60 72 78 89 92 96 114 115 123 128 134 147 159 194 200 218 226 235 244 303 308 321 371 378 393 398 412 419 436 441 455 495 505 1558 1561 1568 1593 3749 3753 3754 3757 3765 3768 3786 3830 3833 3835 3836", "B3LYP-D4_atoms_Å": "Ce 0.000 0.000 0.000; O 1.314 -0.497 -2.184; O 0.600 0.289 2.474; O -1.643 -0.310 -1.944; O -1.906 0.394 0.919; O 0.323 2.049 -0.557; O 0.030 -2.134 0.210; O 2.580 -0.054 0.392; H 2.984 -0.409 -0.417; H 1.190 0.163 -2.885; H -2.445 -0.329 1.277; H 1.313 -0.255 2.845; H -1.356 -0.917 -2.645; H 1.230 2.335 -0.756; H 0.695 -2.665 -0.259; H -0.161 0.157 3.062; H -2.522 -0.622 -1.674; H 1.101 -1.350 -2.597; H 2.910 -0.614 1.113", "forms_compared_with_outer_waters": {"about": "Each is from its own search, and as DFT left it. Their free energies are by ωB97M-V and the learned potential's vibrations, and are unsure by about 10 kJ/mol. ", "forms": [{"form": "[Ce(OH)₃(H₂O)₄]⁺", "spin": "singlet", "shape": "pentagonal bipyramidal", "donors": {"H₂O": 4, "OH": 3}, "free_energy_kJ_per_mol": 0}, {"form": "[Ce(OH)₃(H₂O)₃]⁺", "spin": "singlet", "shape": "octahedral", "donors": {"OH": 3, "H₂O": 3}, "free_energy_kJ_per_mol": 32}]}, "its_clusters_with_outer_waters": [{"hydrogen_bonds_given_to_the_outer_waters": 10, "hydrogen_bonds_taken_from_them": 5, "ωB97M-V_charge_on_them_e": 0.34, "B3LYP-D4_bonds_to_the_centre_Å": {"OH": [2.154, 2.154, 2.225], "H₂O": [2.508, 2.559, 2.559, 2.609]}, "ωB97M-V_chemical_potential_less_that_with_no_outer_waters_kJ_per_mol": -4.7}, {"hydrogen_bonds_given_to_the_outer_waters": 10, "hydrogen_bonds_taken_from_them": 5, "ωB97M-V_charge_on_them_e": 0.22, "B3LYP-D4_bonds_to_the_centre_Å": {"OH": [2.153, 2.192, 2.215], "H₂O": [2.487, 2.518, 2.523, 2.616]}, "ωB97M-V_chemical_potential_less_that_with_no_outer_waters_kJ_per_mol": -6.5}], "the_first_cluster's_B3LYP-D4_atoms_Å": "Ce 0.000 0.000 0.000; O 0.716 -0.410 -2.422; O 0.847 -0.205 2.352; O -2.085 -0.081 -1.481; O -1.593 0.802 1.208; O 0.651 2.031 -0.300; O -0.419 -2.170 0.259; O 2.550 -0.549 -0.062; H 2.764 -1.161 -0.807; H 0.010 -0.838 -2.960; H -2.221 0.183 1.612; H 1.620 -0.804 2.475; H -2.010 -0.680 -2.258; H 1.595 2.150 -0.544; H -0.657 -2.679 -0.547; H 0.141 -0.521 2.973; H -2.872 -0.388 -0.959; H 1.488 -1.020 -2.486; H 2.851 -1.013 0.761; O -2.537 -2.312 1.868; H -2.773 -3.238 2.025; H -1.738 -2.331 1.263; O 5.318 -2.363 3.600; H 5.282 -3.122 4.204; H 6.063 -2.557 3.010; O 3.473 1.961 -0.749; H 3.735 1.926 -1.682; H 3.286 1.025 -0.503; O 2.822 -2.152 -2.240; H 2.532 -3.075 -2.027; H 3.620 -2.224 -2.784; O -4.142 -0.962 0.064; H -4.745 -1.576 -0.382; H -3.664 -1.507 0.736; O 1.781 -4.530 -1.448; H 1.732 -4.435 -0.462; H 2.206 -5.383 -1.621; O 1.414 -3.879 1.170; H 0.984 -4.532 1.742; H 0.696 -3.230 0.909; O -1.399 -1.754 -3.523; H -1.692 -1.912 -4.432; H -1.234 -2.637 -3.106; O -1.187 -1.084 3.939; H -0.917 -1.746 4.593; H -1.730 -1.579 3.278; O 2.973 -1.898 2.233; H 2.544 -2.747 1.972; H 3.805 -2.107 2.719; O -0.826 -3.889 -1.990; H 0.094 -4.240 -1.900; H -1.415 -4.649 -1.878; O -1.425 2.650 -2.117; H -1.821 1.763 -2.003; H -0.637 2.599 -1.532"}, {"species": "[Ce(OH)₃(H₂O)₃]", "spin": "doublet", "spins_tried": ["doublet"], "ωB97M-V_⟨S²⟩": 0.751, "coordination_number": 6, "shape": "distorted octahedral", "opposite_each_other": ["H₂O and OH", "H₂O and OH", "H₂O and OH"], "bonds_to_the_centre": [{"donor": "OH", "B3LYP-D4_lengths_Å": [2.248, 2.291, 2.297], "ωB97M-V_bond_orders": [0.82, 0.74, 0.73]}, {"donor": "H₂O", "B3LYP-D4_lengths_Å": [2.68, 2.689, 2.7], "ωB97M-V_bond_orders": [0.23, 0.23, 0.23]}], "ωB97M-V_charges_e": {"Ce": 1.31, "H₂O, on average": 0.13, "OH, on average": -0.56}, "ωB97M-V_spin_on_the_centre": 1.02, "most_positive_proton": {"on": "O", "ωB97M-V_charge_e": 0.424, "B3LYP-D4_bond_length_Å": 0.97}, "ωB97M-V_levels_eV": {"highest filled": -7.684, "lowest empty": 0.398}, "ωB97M-V_dipole_D": 16.13, "ωB97M-V_SMD_solvation_energy_kJ_per_mol": -265.4, "B3LYP-D4_zero_point_energy_kJ_per_mol": 263.5, "symmetry_number": 3, "searched": {"relaxations by the learned potential": 522, "constitutions ranked by DFT": 20, "forms that DFT began to relax": 18}, "other_forms": [{"form": "[Ce(OH)₃(H₂O)₂]", "spin": "doublet", "shape": "trigonal bipyramidal", "donors": {"OH": 3, "H₂O": 2}, "free_energy_above_it_with_no_outer_waters_kJ_per_mol": {"ωB97M-V": 1.1, "PBE0-D3(BJ)": -2.7, "r²SCAN-D4": -1.1, "LC-ωPBE-D3(BJ)": -2.8}}, {"form": "[Ce(OH)₃(H₂O)]", "spin": "doublet", "shape": "tetrahedral", "donors": {"OH": 3, "H₂O": 1}, "free_energy_above_it_with_no_outer_waters_kJ_per_mol": {"ωB97M-V": 4.3, "PBE0-D3(BJ)": -4.6, "r²SCAN-D4": 3.2, "LC-ωPBE-D3(BJ)": -5.0}}], "B3LYP-D4_harmonic_wavenumbers_cm⁻¹": "38i 23 37 50 51 61 69 73 81 82 88 96 102 122 149 165 184 187 193 198 205 220 238 245 299 318 325 340 354 420 1564 1568 1574 3763 3764 3764 3823 3829 3842 3842 3843 3869", "B3LYP-D4_atoms_Å": "Ce 0.000 0.000 0.000; O 1.021 1.632 -1.878; O 0.365 -1.612 -2.135; O -1.045 -1.761 1.027; O -2.052 0.581 -1.622; O 2.110 -0.161 0.759; O -0.819 1.738 1.259; H 0.379 2.266 -2.237; H 3.019 -0.131 1.076; H -2.409 1.479 -1.541; H -0.392 2.588 1.433; H -0.683 -2.576 1.401; H 0.521 -1.151 -2.974; H -0.372 -2.216 -2.317; H 1.772 2.175 -1.591; H -1.915 0.451 -2.574", "its_clusters_with_outer_waters": [{"hydrogen_bonds_given_to_the_outer_waters": 7, "hydrogen_bonds_taken_from_them": 6, "ωB97M-V_charge_on_them_e": -0.12, "B3LYP-D4_bonds_to_the_centre_Å": {"OH": [2.307, 2.326, 2.327], "H₂O": [2.659, 2.696, 2.702]}, "ωB97M-V_chemical_potential_less_that_with_no_outer_waters_kJ_per_mol": -9.4}, {"hydrogen_bonds_given_to_the_outer_waters": 7, "hydrogen_bonds_taken_from_them": 6, "ωB97M-V_charge_on_them_e": -0.21, "B3LYP-D4_bonds_to_the_centre_Å": {"OH": [2.304, 2.339, 2.393], "H₂O": [2.568, 2.622, 2.713]}, "ωB97M-V_chemical_potential_less_that_with_no_outer_waters_kJ_per_mol": -38.6}, {"hydrogen_bonds_given_to_the_outer_waters": 7, "hydrogen_bonds_taken_from_them": 5, "ωB97M-V_charge_on_them_e": -0.09, "B3LYP-D4_bonds_to_the_centre_Å": {"OH": [2.315, 2.329, 2.391], "H₂O": [2.582, 2.619, 2.646]}, "ωB97M-V_chemical_potential_less_that_with_no_outer_waters_kJ_per_mol": -18.8}, {"hydrogen_bonds_given_to_the_outer_waters": 7, "hydrogen_bonds_taken_from_them": 6, "ωB97M-V_charge_on_them_e": -0.15, "B3LYP-D4_bonds_to_the_centre_Å": {"OH": [2.327, 2.336, 2.367], "H₂O": [2.584, 2.626, 2.664]}, "ωB97M-V_chemical_potential_less_that_with_no_outer_waters_kJ_per_mol": -23.7}, {"hydrogen_bonds_given_to_the_outer_waters": 7, "hydrogen_bonds_taken_from_them": 7, "ωB97M-V_charge_on_them_e": -0.21, "B3LYP-D4_bonds_to_the_centre_Å": {"OH": [2.32, 2.333, 2.371], "H₂O": [2.632, 2.658, 2.678]}, "ωB97M-V_chemical_potential_less_that_with_no_outer_waters_kJ_per_mol": -18.7}], "the_first_cluster's_B3LYP-D4_atoms_Å": "Ce 0.000 0.000 0.000; O 1.212 1.510 -1.822; O 0.103 -2.149 -1.625; O -1.142 -1.408 1.459; O -1.708 0.452 -2.045; O 2.130 -0.037 0.887; O -0.784 1.949 0.999; H 0.689 2.313 -2.053; H 2.718 0.678 0.597; H -2.159 1.253 -1.669; H -0.201 2.678 1.254; H -0.845 -2.303 1.679; H 0.586 -1.758 -2.392; H -0.824 -2.296 -1.919; H 2.132 1.782 -1.585; H -1.364 0.734 -2.921; O -3.597 -1.457 0.454; H -3.434 -1.771 -0.458; H -2.679 -1.452 0.869; O 3.560 -2.143 0.147; H 2.998 -1.376 0.479; H 2.918 -2.867 -0.028; O -2.624 -2.069 -2.158; H -2.436 -1.098 -2.227; H -3.084 -2.314 -2.974; O 1.640 -0.698 -3.364; H 1.527 -0.596 -4.321; H 1.417 0.179 -2.961; O -2.665 2.613 -0.716; H -3.473 2.161 -0.377; H -1.964 2.431 -0.011; O 3.836 1.731 -1.126; H 4.054 0.843 -1.509; H 4.433 2.356 -1.563; O 6.349 -1.655 -3.540; H 6.330 -2.624 -3.541; H 5.542 -1.389 -3.034; O -0.568 3.508 -2.594; H -1.331 3.345 -2.007; H -0.748 2.945 -3.376; O 1.574 -4.075 -0.372; H 1.834 -4.753 -1.013; H 0.995 -3.453 -0.876; O 4.146 -0.812 -2.138; H 3.961 -1.362 -1.329; H 3.312 -0.844 -2.659; O -4.706 1.032 0.324; H -5.507 0.932 -0.213; H -4.304 0.122 0.358; O -0.864 1.458 -4.503; H -0.012 1.165 -4.863; H -1.483 1.423 -5.249"}], "run_times": ["a search by a learned potential (OrbMol-v2, with a cheap continuum), with single points by B3LYP-D4 in C-PCM water in PySCF, 3 runs (3 to 22 atoms): 18 to 490 s each on 8 vCPUs (AMD EPYC).", "relaxation of the likeliest forms by B3LYP-D4 in C-PCM water, in PySCF, 3 runs (13 to 25 atoms): 441 to 1,206 s each on 8 vCPUs (AMD EPYC, Intel Xeon).", "a search by a learned potential (OrbMol-v2, with a cheap continuum), with single points and forces by B3LYP-D4 in C-PCM water in PySCF, 2 runs (25 atoms): 615 to 789 s each on 8 vCPUs (AMD EPYC).", "relaxation of the likeliest forms by B3LYP-D4 in C-PCM water, in PySCF (3 atoms): 17 s on 4 vCPUs (AMD EPYC).", "vibrations by B3LYP-D4 in C-PCM water, in PySCF, 2 runs (2 to 3 atoms): 5 to 7 s each on 4 vCPUs (AMD EPYC).", "def2-TZVPD single points in PySCF, in four functionals in SMD water, and in ωB97M-V also in C-PCM and a vacuum, 17 runs (2 to 22 atoms): 5 to 1,427 s each on 4 vCPUs (AMD EPYC, Intel Xeon).", "vibrations by B3LYP-D4 in C-PCM water, in PySCF, 7 runs (10 to 19 atoms): 167 to 597 s each on 16 vCPUs (AMD EPYC, Intel Xeon).", "a search for forms with more bound waters by a learned potential (OrbMol-v2, with a cheap continuum), with single points by B3LYP-D4 in C-PCM water in PySCF, 2 runs (22 to 25 atoms): 171 to 343 s each on 8 vCPUs (AMD EPYC, Intel Xeon).", "a search of outer waters by a learned potential (OrbMol-v2, with a cheap continuum), 11 runs (52 to 58 atoms): 617 to 1,363 s each on 32 vCPUs (AMD EPYC, Intel Xeon).", "relaxation with outer waters by B3LYP-D4 in C-PCM water, in PySCF, 18 runs (52 to 55 atoms): 1,001 to 2,567 s each on 16 vCPUs (AMD EPYC, Intel Xeon).", "a search of outer waters by a learned potential (OrbMol-v2, with a cheap continuum), with a closed-shell stand-in for the centre, 11 runs (52 to 58 atoms): 711 to 2,319 s each on 32 vCPUs (AMD EPYC, Intel Xeon).", "def2-TZVPD single points in PySCF, in three functionals in SMD water, 4 runs (55 to 58 atoms): 985 to 1,768 s each on 32 vCPUs (AMD EPYC).", "def2-TZVPD single points in PySCF, in three functionals in SMD water, 7 runs (52 atoms): 1,472 to 1,940 s each on 16 vCPUs (AMD EPYC, Intel Xeon).", "vibrations with outer waters by B3LYP-D4 in C-PCM water, in PySCF, 31 runs (52 to 58 atoms): 1,707 to 3,492 s each on 32 vCPUs (AMD EPYC, Intel Xeon).", "relaxation of the likeliest forms by B3LYP-D4 in C-PCM water, in PySCF, 4 runs (22 to 25 atoms): 1,100 to 1,521 s each on 16 vCPUs (AMD EPYC).", "a search by a learned potential (OrbMol-v2, with a cheap continuum and a closed-shell stand-in for the centre), with single points by B3LYP-D4 in C-PCM water in PySCF (22 atoms): 480 s on 8 vCPUs (AMD EPYC).", "a search by a learned potential (OrbMol-v2, with a cheap continuum and a closed-shell stand-in for the centre), with single points and forces by B3LYP-D4 in C-PCM water in PySCF (25 atoms): 915 s on 8 vCPUs (AMD EPYC).", "relaxation with outer waters by B3LYP-D4 in C-PCM water, in PySCF, 4 runs (58 atoms): 1,782 to 3,418 s each on 32 vCPUs (AMD EPYC).", "relaxation by B3LYP-D4 in C-PCM water, in PySCF (2 atoms): 17 s on 4 vCPUs (AMD EPYC)."]}